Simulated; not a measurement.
{"formula": "Cs2Na3H5", "space_group": "C2/m", "property": "refractive index and optical absorption", "method": {"name": "r²SCAN by independent particles, moved to HSE06's gap, without excitons, local fields, phonons or spin–orbit coupling", "program": "dft", "known_error": "In our tests on 54 crystals with direct gaps over 1.2 eV, it missed the refractive index measured below the gap by 3% on average, while Abbe numbers were about a quarter too high, and absorption near the edge was often only half the measured."}, "notes": ["Coordinates of k are in the reciprocal axes of the conventional cell.", "The remaining notes are on the crystal's structure and ground state.", "The gap in r²SCAN is typically 20 to 30% too narrow, by our tests."], "values": {"refractive_index_at_long_wavelengths": 1.68, "electronic_permittivity": 2.81, "refractive_index_at_589_nm": 1.73, "refractive_index_at_589_nm_by_polarisation": {"nearly perpendicular to the ab plane": 1.72, "along b": 1.72, "at 9° from a": 1.74}, "birefringence_at_long_wavelengths": 0.018, "birefringence_at_589_nm": 0.021, "abbe_number": 18, "onset_of_direct_absorption_at_1_per_μm_eV": 4.46, "onset_above_band_gap_eV": 0.31, "onset_of_direct_absorption_at_10_per_μm_eV": 4.64, "direct_absorption_at_589_nm_per_μm": 0, "efficiency_of_an_ideal_solar_cell_0.5_μm_thick_by_direct_absorption_percent": 0.0}, "structure": {"cell": {"a": 13.589, "b": 3.945, "c": 9.084, "beta": 117.83}, "sites": [["Cs", "4i", 0.1859, 0, 0.7461], ["Na", "2a", 0, 0, 0], ["Na", "4i", 0.4323, 0, 0.6797], ["H", "2d", 0, 0.5, 0.5], ["H", "4i", 0.1388, 0, 0.2983], ["H", "4i", 0.4105, 0, 0.0732]], "relaxed_in": "r²SCAN", "starting_structure": "a calculated one from the Alexandria database"}, "ground_state": {"method": "r²SCAN", "program": "dft", "energy_above_hull_meV_per_atom": 32, "magnetic_order": "none"}, "notes_on_the_results": {"notes": ["Every transition is moved up by 0.54 eV, which makes the least direct gap 4.16 eV, as in HSE06. That is also its band gap.", "The transition across r²SCAN's least direct gap, at a point near k = (1, 0.42, −0.5), is weak: its Kane energy 2|p|²/m is 0.20 eV, as a mean over polarisations. The first transition at that point whose mean Kane energy is 1 eV or more lies 0.42 eV higher.", "Direct absorption that is under 1 per μm, but can still matter in a thick piece, begins at the least direct gap of 4.16 eV.", "Some polarisation reaches 1 per μm at 4.23 eV, and at 4.49 eV all of them do, a spread of 0.26 eV. The first polarisation lies perpendicular to the bc plane and the last at 6° from c, 86° apart.", "Up to 11 eV, the mean ε₂, smoothed by 0.1 eV, has a peak of 4.3 at 5.4 eV.", "The onsets share the error of HSE06's gap. In our tests on crystals other than halides to which it gave 4 to 6 eV, HSE06 missed 14 measured band gaps by 0.4 eV on average, nearly always too narrow, and 28 edges of absorption by as much, either way."]}, "run_times": {"this_property": ["HSE06 single point with band energies (10 atoms, 24 k-points, bands at 6 k-points): 5 s on 16 vCPUs (AMD EPYC).", "r²SCAN single point with independent-particle optics (10 atoms, 81 k-points, 67 bands, k·p interpolation between the k-points): 43 s on 4 vCPUs (Intel Xeon).", "r²SCAN single point with independent-particle optics (10 atoms, 81 k-points, 1 k-point for the optics, 22 empty bands): 15 s on 4 vCPUs (Intel Xeon).", "Together these used 5.2 vCPU-minutes."]}}